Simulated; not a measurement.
{"property": "adsorption energy", "adsorbate": "SO2Cl2", "adsorbate_name": "sulfuryl chloride", "adsorbate_formula": "Cl2O2S", "surface": "bare Cu(111)", "series": ["Adsorption of chlorinating gases on bare Cu(111), changing the gas", "Adsorption of compounds of S on bare Cu(111), changing the ligands", "Adsorption of the compounds MO2Cl2 on bare Cu(111), changing the central atom M", "Adsorption of SO2Cl2 on the metals, nitrides and oxides that meet in selective deposition, changing the surface"], "definition": "The energy of the slab with one adsorbate, less those of the relaxed clean slab and the free adsorbate, so that a negative one means binding. It has no zero-point, thermal or spin–orbit term.", "method": "Plane-wave PAW DFT, with a dipole correction and Gaussian smearing of 0.2 eV, extrapolated to none. r²SCAN+rVV10 relaxed the slabs at a cutoff of 570 eV with a shifted 2×2 mesh, and their energies are single points with a shifted 4×4 mesh. rev-vdW-DF2 and vdW-DF2 each relaxed the lowest structure and its references again, with no search of its own (so a looser form may be lower in it) and with the slab scaled to its own lattice, at 510 eV (570 for vdW-DF2). The free adsorbate is in a box, at Γ with 0.01 eV of smearing. The DFT code's cutoffs are the middle of a smooth edge, and its single points have its search for lower electronic states. The slab's runs have no spin.", "slab": "The slab was cut from the bulk crystal, with 4 atomic layers. The lowest 2 are held at the bulk's places. Its cell has 64 Cu, and one adsorbate on one side, which is 1.14 per nm².", "search": "The learned potential PET-MAD with D3 and another learned potential proposed poses from 208 starts and 48 further moves. DFT took a few steps in 16 trials, and went on to relax 6. The search was for the whole molecule, and didn't look for its reactions, whose products may lie much lower. Starts were put in contact, so a barrier may lie between the gas and a structure here.", "known_errors": "Against 21 measured energies of atoms, CH₃, CO and NO on late transition metals, most at a higher coverage than ours, r²SCAN+rVV10 failed our check. It missed them by 0.55 eV on average (23% of their mean), always binding too strongly, and changes between like cases by 0.14 eV (38%). The other methods' errors in the energies were 20% in rev-vdW-DF2, 8% in vdW-DF2 and 8% in RPBE. For CO and NO alone r²SCAN+rVV10's error was 51%, and it put CO on another site on 4 of 5 metals where it is measured on top. None of those adsorbates had Cl or S. Against the RPA on its own structures, on Cu, Ru, Mo and TiN, r²SCAN+rVV10 bound molecules more strongly by 0.42 eV on average (44%, in 38 cases), and atoms and radicals by 0.45 eV (12%, in 17). rev-vdW-DF2 did so by 21% and 13%. In 70 random cases, two searches that were at least as thorough as this one differed by over 0.05 eV in five (by up to 1.2 eV, or about 50%), and in a sixth only one of them found a minimum with the molecule whole. So a lower structure is missed in a few per cent or more. In 25 cases, 1.3 to 2 times the area moved the energy by 0.02 eV on average (1%), and 0.19 at most. On ten metallic faces two more held layers moved CO's and O's energies by 0.06 eV on average (2%), and by 0.13 at most.", "outcome": "No start stayed whole when DFT relaxed it, even one that began with no bond to the surface, so there is no value for the whole adsorbate. The rest is for the lowest product of those starts or of the same at other sites, which needn't be the lowest that there is.", "energy_of_that_product_eV": {"r²SCAN+rVV10": -4.43, "rev-vdW-DF2": -3.9, "vdW-DF2": -3.85}, "agreement": "The 3 functionals agree on the sign. They span 0.58 eV, or 13% of r²SCAN+rVV10's value.", "in_r²SCAN+rVV10": {"geometry": {"about": "A bond here is a distance within 0.4 Å of the sum of two covalent radii, or 0.3 Å with H.", "binding": "It is split into O2S (bonded to the surface's Cu) and 2 × Cl (bonded to the surface's Cu). Within the adsorbate 2 S–Cl bonds opened.", "bonds_to_the_surface": {"adsorbate Cl (which had bonds to 1 S) to surface Cu": {"ang": [2.34, 2.36, 2.38, 2.38, 2.38, 2.39], "bond_index_ICOBI": [0.17, 0.16, 0.16, 0.16, 0.15, 0.16]}, "adsorbate O (which had bonds to 1 S) to surface Cu": {"ang": [2.02, 2.02], "bond_index_ICOBI": [0.16, 0.17]}}, "height_of_its_lowest_Cl_over_the_outermost_Cu_ang": 1.86, "its_most_changed_bonds_free_and_adsorbed_ang": {"S–O": [[1.418, 1.499], [1.418, 1.499]]}, "largest_move_in_the_slab_but_for_H_ang": {"Cu": 0.08}, "shortest_distance_to_its_periodic_images_ang": 3.77}, "rVV10's_term_within_the_whole_eV": -0.55, "bader_charges_e": {"net_on_the_adsorbate's_atoms": -1.57, "at_its_closest_bonds_before_and_after": {"adsorbate O (which had bonds to 1 S)": [-1.28, -1.25], "adsorbate Cl (which had bonds to 1 S)": [-0.21, -0.55], "surface Cu": [-0.03, 0.15]}}, "dipole_of_the_free_adsorbate_debye": 1.64, "work_function_clean_and_covered_eV": [4.93, 4.81], "d_band_centre_of_the_clean_site_from_the_fermi_level_eV": {"Cu": -2.6}, "other_relaxed_structures": [{"binding": "It is split into O2S (bonded to the surface's Cu) and 2 × Cl (bonded to the surface's Cu). Within the adsorbate 2 S–Cl bonds opened.", "energy_from_the_same_zero_eV": -4.36}], "structure": {"about": "In Å, from the slab's nearest atom, with z along the outward normal.", "cell_ang": [[10.07, 0.0, 0.0], [-5.035, 8.721, 0.0], [0.0, 0.0, 27.0]], "adsorbate": ["S 1.27 0.13 2.84", "O 0.09 -0.26 2.00", "O 2.49 0.36 2.00", "Cl 2.55 -2.93 1.80", "Cl 0.06 3.01 1.82"], "nearest_atoms_of_the_slab": ["Cu 0.00 0.00 0.00", "Cu 2.58 0.09 0.00", "Cu 2.52 -4.36 -0.04", "Cu 0.07 4.45 -0.05", "Cu 3.85 -2.10 -0.01", "Cu 1.32 2.27 -0.06", "Cu -1.24 2.20 -0.01", "Cu 1.26 -2.16 -0.05", "Cu 3.84 2.26 -0.08", "Cu -1.26 -2.16 -0.09", "Cu 5.10 0.06 -0.07", "Cu -2.51 0.04 -0.08", "Cu 2.58 4.43 -0.08", "Cu 0.01 -4.33 -0.10"]}}, "as_the_other_functionals_relaxed_it": {"rev-vdW-DF2": {"lattice_longer_by_percent": 1.3, "bond_from_its_Cl_to_Cu_ang": 2.36}, "vdW-DF2": {"lattice_longer_by_percent": 5.4, "bond_from_its_Cl_to_Cu_ang": 2.45}}, "orbital_levels_from_the_vacuum_eV": {"about": "An empty level within 1.2 eV of the vacuum is left out.", "r²SCAN+rVV10": {"free_adsorbate": {"highest_filled": -8.66, "lowest_empty": -3.89}}}, "runs_below": "They are those on the slab with its adsorbate, and any that ran out of memory. The references' had like inputs, and are left out with their warnings. The first steps were stopped after six on purpose, which the DFT code can call a failure.", "run_times": ["relaxations with a learned potential, and not DFT (69 atoms): 31 s on one shared H100.", "search for poses with the learned potential PET-MAD-S 1.6.0 and D3 (69 atoms): 873 s on 16 vCPUs (AMD EPYC).", "r²SCAN+rVV10 first steps from several poses in the DFT code, 5 runs (69 atoms): 191 to 759 s each on 8 vCPUs (AMD EPYC).", "r²SCAN+rVV10 relaxation, 4 runs (69 atoms): 511 to 975 s each on 8 vCPUs (AMD EPYC).", "r²SCAN+rVV10 single point, 2 runs (69 atoms): 337 to 568 s each on 16 vCPUs (AMD EPYC).", "rev-vdW-DF2 relaxation (69 atoms): 143 s on 8 vCPUs (AMD EPYC).", "rev-vdW-DF2 single point (69 atoms): 96 s on 16 vCPUs (AMD EPYC).", "vdW-DF2 relaxation (69 atoms): 139 s on 8 vCPUs (AMD EPYC).", "vdW-DF2 single point (69 atoms): 119 s on 16 vCPUs (AMD EPYC)."]}